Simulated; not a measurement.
{"material": "amorphous SiO₂/largely crystalline HfO₂ with an oxide layer of 50% Pm and 50% Sm, at 10.9×10¹⁴ cations/cm²", "family": "thinner and thicker dipole layers between amorphous silica and largely crystalline hafnia", "design": {"dopant": "Pm", "codopant": "Sm", "share": 50, "cations": 12}, "added_cations_1e14_per_cm2": {"Pm": 5.44, "Sm": 5.44}, "method": "Learned potentials made this structure. NEP89 quenched the two films, and PET-MAD relaxed them, and then, with every mass set to 25 u, melted the middle of the stack at 5000 K, held it at 3200 K for 4.5 ps, cooled it to 1400 K in 9 ps and then to 100 K, and relaxed it. r²SCAN in our DFT code at 500 eV (PAW, Γ point, dipole correction) then relaxed it for up to 12 steps, towards 0.12 eV/Å. Atoms tagged 0 stayed where the potentials put them, and those tagged 2 moved as one body. The undoped stacks' and crystalline oxides' values were calculated beforehand in our DFT code, with the same PAW files. A threshold shift is the vacuum step of a blank, which is the same stack with a layer of HfO₂, less this stack's. The learned potential is poor for open 4f shells, so it melted La in place of Pm, and only the DFT relaxation tells the two apart. There Pm is trivalent, with its 4f electrons held in the core, so their levels are left out of the gap. The learned potential is poor for open 4f shells, so it melted Y in place of Sm, and only the DFT relaxation tells the two apart. There Sm is trivalent, with its 4f electrons held in the core, so their levels are left out of the gap. The blank's layer has as many cations as this one. What HSE06 adds to the blank is taken from a blank with eight. No cell was tested for whether bonds still join the silica to the hafnia.", "check_against_measurements": "At this dose the method failed its check. With La, Al and Y, mean shifts from the blank were 0.37 V off, where predicting no shift gives 0.29, though the three came out in the measured order. From the stack with no layer, which wasn't the check's zero, they were 0.20 V off. The measured values were interpolated or scaled from other doses, and the other elements and quantities are unchecked at this one. No measured shift was compared for Pm. No measured shift was compared for Sm.", "limits": "There is no silicon channel, gate metal or fixed charge, and the layer was put at the interface by hand. The potentials have no explicit long-range electrostatics. PET-MAD's energies favour large dipoles more than r²SCAN's do, so it probably exaggerates differences between layers. The slab's free faces can set its gap. The melt's height is fixed by an assumed volume for each oxide, which the added thickness mostly repeats.", "note": "This is one small glass. Its step scatters from glass to glass by 0.6 to 1.2 V, depending on the layer, so only the mean of many is a prediction. A state's shares are as our DFT code divides it among the atoms, and another division would give other shares.", "caution": "Some of these results are doubtful; see the notes after them.", "zero_of_the_shifts": "The blank only adds HfO₂ to HfO₂, which should shift nothing, yet its vacuum step lies 0.41 ± 0.05 V from that of the stack with no layer, for an unknown cause. So the zero of these shifts is unsure by about that much, and those from the blank were mostly more negative than the measured ones.", "threshold_shift_of_all_cells_V": {"mean": -0.766, "standard_error": 0.071, "cells": 128, "mean_from_the_stack_with_no_layer": -0.356}, "r2SCAN": {"vacuum_step_hafnia_less_silica_eV": -0.167, "slab_gap_eV": 2.775, "highest_filled_state_shares": {"O": 0.94, "Si": 0.0, "Hf": 0.04, "Pm": 0.01, "Sm": 0.0}, "lowest_empty_state_shares": {"O": 0.51, "Si": 0.48, "Hf": 0.0, "Pm": 0.01, "Sm": 0.0}, "threshold_shift_V": -0.976, "largest_force_left_eV_per_angstrom": 0.351, "dopants": {"Pm": {"effective_coordination_number": 5.53, "oxygen_bond_angstrom": 2.374, "share_of_its_oxygens_on_Si": 0.36, "share_of_its_oxygens_on_Hf": 0.54}, "Sm": {"effective_coordination_number": 4.94, "oxygen_bond_angstrom": 2.325, "share_of_its_oxygens_on_Si": 0.42, "share_of_its_oxygens_on_Hf": 0.42}}, "Si_O_Si_bridges": 40, "oxygens_on_one_Si": 15, "O_O_bonds": 0}, "structure_from_the_learned_potentials": {"cell_angstrom": [10.5, 10.5, 31.0], "elements": "O O O O O O Si O Si Si Si O O O O O Si Si Si O O O O O O Si Si Si O O O Si O O O O Si O O O O Si O O O O Si Si O O Si Si O O Si O O O O O Si Si Si Si O O O Si O O O Si O O Hf O O Hf O Hf O O O Hf O Hf O O O O Hf O Hf Hf Hf Hf O O O O O O Hf O O O Hf O Hf O O O O Hf O O Hf Hf O O O Hf O O Hf O Hf O O O Hf Hf O O O Hf Hf O O O O Hf O O Pm O O O Pm Sm O O O O O Pm O O O O Pm O Pm O Sm O Sm O Sm O O Sm Sm Pm", "tags": "101110011011010001010010011000100001011110010000100011110011111001010101211122122221221112212111211211222111121122221212211221122111221221112221111111111111111111111111111111", "positions_angstrom": [[8.084, 2.597, 10.081], [5.072, 6.774, 6.585], [5.499, 6.117, 10.061], [8.576, 6.807, 13.245], [3.617, 7.426, 13.19], [7.881, 7.636, 6.248], [1.552, 8.604, 6.59], [4.194, 3.248, 16.151], [4.012, 5.49, 9.936], [4.148, 9.952, 6.423], [5.77, 10.37, 10.672], [4.044, 4.354, 13.302], [2.979, 3.093, 6.492], [1.499, 2.511, 13.608], [3.766, 5.393, 8.315], [9.77, 1.144, 8.68], [4.413, 2.364, 6.724], [5.756, 2.806, 16.217], [8.202, 1.289, 9.084], [3.786, 1.948, 12.383], [1.189, 4.68, 8.074], [5.832, 3.13, 6.416], [1.791, 0.228, 12.329], [2.469, 7.542, 7.455], [9.342, 5.638, 5.527], [2.432, 6.894, 12.152], [2.553, 1.339, 13.255], [9.357, 4.074, 5.974], [6.7, 7.83, 8.44], [0.802, 9.751, 7.454], [2.976, 6.529, 10.642], [0.252, 5.694, 8.935], [4.373, 0.968, 5.876], [9.897, 6.681, 7.935], [2.63, 5.498, 5.992], [7.494, 7.338, 11.034], [3.447, 0.871, 8.877], [7.93, 4.756, 11.65], [0.804, 9.834, 10.002], [6.002, 3.017, 11.797], [1.447, 8.195, 12.022], [7.42, 2.819, 6.696], [1.883, 1.278, 8.694], [3.908, 4.05, 10.648], [0.444, 3.66, 5.886], [4.423, 2.023, 8.312], [1.805, 4.212, 6.617], [0.62, 0.262, 8.693], [5.411, 8.79, 10.438], [3.784, 10.035, 8.016], [9.432, 7.019, 6.395], [6.34, 7.835, 6.862], [3.257, 0.556, 14.497], [0.035, 5.606, 10.428], [6.27, 7.531, 9.966], [6.54, 2.581, 14.809], [8.34, 2.939, 5.288], [7.462, 1.465, 7.629], [6.03, 6.237, 12.989], [4.32, 0.556, 10.253], [4.438, 3.42, 12.099], [7.471, 6.2, 12.253], [5.059, 7.112, 14.014], [3.541, 6.37, 7.04], [8.438, 3.956, 7.372], [7.178, 0.194, 9.784], [2.795, 9.296, 5.718], [7.579, 3.123, 11.575], [5.598, 9.187, 6.298], [6.234, 0.017, 12.212], [0.24, 7.899, 5.851], [0.809, 9.648, 11.624], [7.74, 3.112, 23.694], [0.127, 0.091, 19.318], [2.519, 6.663, 21.581], [6.156, 3.972, 21.166], [7.739, 10.113, 23.695], [3.901, 1.358, 24.191], [10.07, 4.327, 14.398], [1.236, 6.607, 25.286], [7.783, 1.36, 25.652], [10.268, 6.609, 23.893], [10.267, 3.109, 23.895], [7.979, 2.944, 21.482], [2.53, 4.858, 25.663], [1.236, 3.107, 25.287], [3.68, 8.352, 22.042], [1.055, 8.652, 21.41], [5.607, 10.418, 20.282], [7.783, 4.86, 25.65], [6.49, 3.107, 25.281], [6.152, 8.062, 21.069], [9.153, 4.858, 24.179], [1.658, 2.914, 21.57], [4.933, 2.37, 20.883], [6.863, 0.83, 18.698], [0.09, 1.358, 25.707], [5.228, 2.072, 19.011], [9.008, 4.597, 22.075], [5.344, 1.357, 25.712], [9.725, 8.666, 15.045], [8.518, 0.601, 17.441], [1.236, 10.107, 25.287], [0.089, 4.859, 25.709], [2.49, 6.611, 23.705], [3.641, 1.308, 22.058], [1.508, 4.831, 19.144], [3.122, 3.337, 20.371], [2.621, 9.998, 21.464], [10.266, 10.107, 23.896], [8.142, 10.237, 20.128], [1.234, 5.009, 21.499], [5.014, 10.108, 23.9], [6.49, 6.607, 25.28], [2.531, 1.361, 25.664], [5.343, 8.357, 25.712], [4.984, 8.728, 19.366], [9.153, 1.358, 24.179], [1.156, 0.945, 21.649], [2.488, 3.112, 23.704], [7.741, 6.612, 23.694], [5.879, 6.026, 20.862], [1.384, 6.646, 15.442], [2.531, 8.36, 25.661], [3.902, 8.357, 24.19], [8.87, 8.657, 22.016], [7.019, 9.89, 21.685], [5.343, 4.858, 25.712], [7.782, 8.359, 25.649], [6.536, 1.483, 21.874], [10.06, 10.208, 21.118], [10.09, 1.762, 18.32], [0.089, 8.356, 25.709], [5.014, 3.108, 23.9], [5.774, 1.229, 16.755], [6.49, 10.106, 25.281], [9.154, 8.358, 24.179], [9.141, 1.338, 22.078], [5.082, 6.58, 19.125], [6.28, 9.346, 18.012], [5.015, 6.607, 23.898], [3.901, 4.857, 24.191], [2.488, 10.114, 23.705], [4.091, 5.485, 21.882], [0.05, 3.983, 12.279], [4.6, 6.342, 15.374], [8.601, 2.492, 12.639], [9.824, 9.828, 12.129], [9.576, 6.525, 21.026], [5.607, 0.421, 14.292], [5.838, 8.518, 14.303], [2.408, 6.541, 19.654], [3.112, 9.387, 16.76], [7.689, 10.453, 14.783], [8.341, 6.766, 16.754], [8.917, 2.215, 15.09], [2.491, 4.718, 17.465], [1.001, 1.496, 16.978], [1.618, 5.665, 12.772], [9.341, 3.303, 17.084], [1.895, 8.796, 15.102], [7.655, 5.836, 19.982], [3.164, 0.959, 17.46], [0.588, 2.98, 19.772], [4.563, 5.333, 17.271], [6.406, 4.028, 17.119], [9.757, 6.433, 15.124], [8.123, 2.423, 19.506], [8.193, 9.087, 13.177], [3.27, 9.778, 19.58], [10.24, 5.635, 18.942], [8.094, 9.071, 16.523], [8.294, 4.968, 18.021], [2.353, 4.542, 14.909]]}, "structure_after_r2SCAN": {"cell_angstrom": [10.5, 10.5, 31.0], "elements": "O O O O O O Si O Si Si Si O O O O O Si Si Si O O O O O O Si Si Si O O O Si O O O O Si O O O O Si O O O O Si Si O O Si Si O O Si O O O O O Si Si Si Si O O O Si O O O Si O O Hf O O Hf O Hf O O O Hf O Hf O O O O Hf O Hf Hf Hf Hf O O O O O O Hf O O O Hf O Hf O O O O Hf O O Hf Hf O O O Hf O O Hf O Hf O O O Hf Hf O O O Hf Hf O O O O Hf O O Pm O O O Pm Sm O O O O O Pm O O O O Pm O Pm O Sm O Sm O Sm O O Sm Sm Pm", "tags": "101110011011010001010010011000100001011110010000100011110011111001010101211122122221221112212111211211222111121122221212211221122111221221112221111111111111111111111111111111", "positions_angstrom": [[8.076, 2.643, 10.01], [5.072, 6.774, 6.585], [5.409, 6.157, 10.104], [8.588, 6.876, 13.248], [3.562, 7.417, 12.983], [7.881, 7.636, 6.248], [1.552, 8.604, 6.59], [3.79, 3.335, 15.673], [3.946, 5.473, 9.939], [4.148, 9.952, 6.423], [5.775, 10.394, 10.656], [3.987, 4.504, 13.131], [2.979, 3.093, 6.492], [1.488, 2.629, 13.239], [3.766, 5.393, 8.315], [9.77, 1.144, 8.68], [4.413, 2.364, 6.724], [5.4, 3.156, 15.782], [8.202, 1.289, 9.084], [3.951, 1.942, 12.583], [1.189, 4.68, 8.074], [5.832, 3.13, 6.416], [1.984, 0.323, 12.003], [2.469, 7.542, 7.455], [9.342, 5.638, 5.527], [2.321, 6.917, 12.052], [2.504, 1.387, 13.13], [9.357, 4.074, 5.974], [6.7, 7.83, 8.44], [0.802, 9.751, 7.454], [2.825, 6.5, 10.532], [0.252, 5.694, 8.935], [4.373, 0.968, 5.876], [9.897, 6.681, 7.935], [2.63, 5.498, 5.992], [7.468, 7.371, 11.02], [3.447, 0.871, 8.877], [7.924, 4.82, 11.628], [0.722, 9.782, 9.957], [5.972, 3.097, 11.632], [1.384, 8.261, 12.003], [7.42, 2.819, 6.696], [1.883, 1.278, 8.694], [3.833, 3.999, 10.588], [0.444, 3.66, 5.886], [4.423, 2.023, 8.312], [1.805, 4.212, 6.617], [0.62, 0.262, 8.693], [5.385, 8.826, 10.403], [3.784, 10.035, 8.016], [9.432, 7.019, 6.395], [6.34, 7.835, 6.862], [2.885, 0.551, 14.483], [-0.094, 5.528, 10.396], [6.227, 7.544, 9.97], [6.403, 2.922, 14.534], [8.34, 2.939, 5.288], [7.462, 1.465, 7.629], [6.034, 6.26, 12.993], [4.32, 0.593, 10.257], [4.43, 3.446, 12.067], [7.474, 6.261, 12.269], [4.943, 7.139, 13.885], [3.541, 6.37, 7.04], [8.438, 3.956, 7.372], [7.186, 0.187, 9.756], [2.795, 9.296, 5.718], [7.548, 3.198, 11.482], [5.598, 9.187, 6.298], [6.293, 0.07, 12.163], [0.24, 7.899, 5.851], [0.851, 9.74, 11.582], [7.145, 3.541, 23.164], [-0.547, 0.287, 18.665], [2.062, 7.019, 20.987], [5.63, 4.482, 20.52], [7.145, 10.542, 23.165], [3.306, 1.787, 23.661], [10.07, 4.371, 14.267], [0.641, 7.036, 24.756], [7.189, 1.789, 25.121], [9.673, 7.038, 23.362], [9.672, 3.538, 23.364], [7.389, 3.4, 21.015], [1.936, 5.287, 25.132], [0.642, 3.536, 24.757], [3.066, 8.75, 21.536], [0.5, 8.983, 20.754], [5.103, 10.918, 19.586], [7.188, 5.288, 25.119], [5.896, 3.536, 24.751], [5.528, 8.659, 20.707], [8.559, 5.287, 23.649], [1.145, 3.236, 21.139], [4.344, 2.9, 20.335], [6.413, 1.362, 18.217], [-0.505, 1.786, 25.177], [4.593, 2.62, 18.454], [8.473, 5.01, 21.572], [4.749, 1.786, 25.182], [10.0, 8.823, 15.165], [8.111, 1.356, 16.992], [0.642, 10.536, 24.757], [-0.505, 5.288, 25.178], [1.895, 7.04, 23.175], [2.989, 1.822, 21.521], [0.932, 5.124, 18.719], [2.515, 3.787, 19.87], [2.064, 10.396, 20.925], [9.671, 10.536, 23.366], [7.617, 10.68, 19.594], [0.72, 5.457, 20.994], [4.42, 10.536, 23.369], [5.895, 7.035, 24.75], [1.936, 1.79, 25.134], [4.748, 8.785, 25.182], [4.48, 9.271, 18.496], [8.559, 1.787, 23.649], [0.55, 1.295, 21.064], [1.894, 3.541, 23.174], [7.146, 7.04, 23.164], [5.437, 6.688, 20.523], [1.446, 6.72, 15.424], [1.936, 8.789, 25.131], [3.308, 8.786, 23.66], [8.336, 9.064, 21.491], [6.43, 10.393, 21.128], [4.748, 5.286, 25.182], [7.188, 8.788, 25.119], [5.884, 1.959, 21.34], [9.483, 10.56, 20.562], [9.736, 2.213, 17.907], [-0.506, 8.785, 25.179], [4.42, 3.536, 23.369], [5.392, 1.572, 16.362], [5.896, 10.535, 24.751], [8.559, 8.786, 23.649], [8.518, 1.722, 21.544], [4.749, 7.164, 18.702], [6.134, 9.796, 17.521], [4.42, 7.036, 23.368], [3.306, 5.286, 23.661], [1.894, 10.542, 23.175], [3.592, 5.869, 21.412], [-0.048, 4.005, 12.19], [4.382, 6.441, 15.228], [8.559, 2.544, 12.541], [9.95, 10.084, 12.228], [9.183, 6.962, 20.683], [5.448, 0.349, 14.292], [5.609, 8.598, 14.11], [2.186, 6.675, 19.032], [3.359, 9.533, 16.789], [7.666, 10.563, 14.764], [8.022, 7.17, 16.528], [8.615, 2.515, 14.916], [1.913, 4.6, 17.098], [0.645, 1.794, 16.615], [1.459, 5.723, 12.66], [9.111, 3.906, 16.798], [1.833, 8.815, 15.178], [7.219, 6.524, 19.737], [2.85, 1.443, 17.007], [-0.02, 3.367, 19.431], [3.92, 5.599, 17.223], [5.907, 4.359, 16.756], [9.709, 6.449, 15.243], [7.562, 2.952, 19.051], [8.217, 9.21, 13.153], [2.728, 10.478, 19.101], [9.8, 6.207, 18.579], [8.352, 9.459, 16.721], [7.713, 5.369, 17.817], [2.167, 4.606, 14.617]]}, "notes_on_the_results": {"known_limit": "Where our DFT code holds a lanthanide's 4f shell in the core, it uses pslibrary's PAW files with an added f projector. That projector was set by agreement with VASP, so a repeat in VASP isn't wholly independent. "}, "run_times": ["melt and quench of 2 cells with the learned potential PET-MAD, 64 runs (174 atoms): 3,325 to 5,804 s each on 4 vCPUs (AMD EPYC, Intel Xeon).", "r²SCAN relaxation in our DFT code, 128 runs (174 atoms): 193 to 1,130 s each on 16 vCPUs (AMD EPYC, Intel Xeon).", "HSE06 single point in our DFT code, 4 runs (174 atoms): 570 to 1,102 s each on 16 vCPUs (AMD EPYC, Intel Xeon)."]}